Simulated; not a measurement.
{"series": "Se on Te's site in different crystals", "what_changes": "the host, in order of its band gap", "about": "These values are gathered from the members' own records, and the series may have further members that aren't given here. A pair of members is compared in the methods that have both. The methods disagree on it if two put it in opposite orders, each by more than any stated margin, and it's otherwise too close to tell if one is within that margin. Signs are counted likewise. A percentage is null where the mean size is within the margin. Agreement between methods doesn't show that they're right.", "quantities": [{"quantity": "formation energy from the elements at 0 K, with the Fermi level in mid-gap, in eV", "methods_and_checks": ["The guest comes from its element at 0 K, and any atom that it replaces returns to its own, so no compound limits their chemical potentials. The Fermi level is in the middle of HSE06's gap, and each method has its own lowest charge there. The elements have r²SCAN's structures and magnetic orders in each method, but for weak moments and moves worth under 0.05 eV, and any change that r²SCAN found in a larger supercell is added in each. Unless it's noted otherwise, the r²SCAN and rev-vdW-DF2 values are VASP's, shifted by our DFT code's difference from it on single points in r²SCAN. The HSE06 value comes from the same code and supercells as its levels, with no dispersion forces. The rev-vdW-DF2 value comes from single points in VASP on r²SCAN's structures and spins, at each charge within 0.5 eV of the lowest in r²SCAN. HSE06's and rev-vdW-DF2's formation energies haven't been checked against measurements."], "members": [{"member": "Sb2Te3 (R-3m)", "r²SCAN+rVV10": -0.21, "HSE06": -0.17, "rev-vdW-DF2": -0.21}, {"member": "Te (P3_121)", "r²SCAN+rVV10": 0.01, "HSE06": 0.04, "rev-vdW-DF2": 0.04}, {"member": "BiSbTe3 (P2/m)", "r²SCAN+rVV10": -0.25, "HSE06": -0.21, "rev-vdW-DF2": -0.24}, {"member": "GeTe (R3m)", "r²SCAN+rVV10": -0.2, "HSE06": -0.17, "rev-vdW-DF2": -0.25}, {"member": "Bi3SbTe6 (R-3m)", "r²SCAN+rVV10": -0.27, "HSE06": -0.23, "rev-vdW-DF2": -0.26}, {"member": "Bi2Te3 (R-3m)", "r²SCAN+rVV10": -0.26, "HSE06": -0.21, "rev-vdW-DF2": -0.24}, {"member": "MoTe2 (P6_3/mmc)", "r²SCAN+rVV10": -0.59, "HSE06": -0.53, "rev-vdW-DF2": -0.54}, {"member": "CdTe (F-43m)", "r²SCAN+rVV10": -0.33, "HSE06": -0.32, "rev-vdW-DF2": -0.37}, {"member": "ZnTe (F-43m)", "r²SCAN+rVV10": -0.44, "HSE06": -0.48, "rev-vdW-DF2": -0.5}, {"member": "Mg3CdTe4 (P-43m)", "r²SCAN+rVV10": -0.62, "HSE06": -0.58, "rev-vdW-DF2": -0.66}], "agreement": {"margin": 0.1, "all methods": {"on_each_member's_sign": {"agree": 9, "disagree": 0, "too_close_to_tell": 1}, "on_each_pair's_order": {"agree": 29, "disagree": 0, "too_close_to_tell": 16}}, "HSE06 against r²SCAN+rVV10": {"on_each_member's_sign": {"agree": 9, "disagree": 0, "too_close_to_tell": 1}, "on_each_pair's_order": {"agree": 29, "disagree": 0, "too_close_to_tell": 16}, "mean_difference": 0.03, "mean_absolute_difference_as_percent_of_the_mean_size": 11.9, "mean_absolute_difference_in_changes_between_members_as_percent_of_their_mean_size": 12.9}, "rev-vdW-DF2 against r²SCAN+rVV10": {"on_each_member's_sign": {"agree": 9, "disagree": 0, "too_close_to_tell": 1}, "on_each_pair's_order": {"agree": 30, "disagree": 0, "too_close_to_tell": 15}, "mean_difference": -0.007, "mean_absolute_difference_as_percent_of_the_mean_size": 9.7, "mean_absolute_difference_in_changes_between_members_as_percent_of_their_mean_size": 20.5}}}]}